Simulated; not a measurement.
{"formula": "YS", "space_group": "Fm-3m", "property": "sound speeds, the Debye temperature, and rough estimates of the thermal conductivity", "method": {"name": "Christoffel's equation for sound, starting from the crystal as relaxed in r²SCAN+D4", "program": "dft", "run_in": "r²SCAN+D4", "by_quantity": ["Debye temperature, longitudinal speed of sound, transverse speed of sound: r²SCAN+D4, from the elastic constants"], "in_general": "The elastic constants, from strained cells in the ground state's own method, give the speeds and the Debye temperature. Cahill's model gives the conductivity of a glass, and Slack's formula a rough one for the crystal, with no scattering calculated and the anharmonicity guessed from Poisson's ratio. In our test on 51 measured crystals, with r²SCAN's elastic constants, Slack's was typically off by a factor of 2.6, either way. The ground state's own program gives the stresses. Our own scripts fit the elastic constants to them, and apply the published formulas."}, "structure": {"cell": {"a": 5.509}, "sites": [["Y", "4a", 0, 0, 0], ["S", "4b", 0.5, 0.5, 0.5]], "relaxed_in": "r²SCAN+D4", "starting_structure": "a measured one from the Crystallography Open Database"}, "values": {"longitudinal_sound_speed_of_a_polycrystal_in_km/s": 5.92, "shear_sound_speed_of_a_polycrystal_in_km/s": 3.21, "Debye_mean_of_the_sound_speeds_in_km/s": 3.39, "highest_sound_speed_in_any_direction_in_km/s": 7.23, "lowest_sound_speed_in_any_direction_in_km/s": 2.36, "acoustic_impedance_of_a_polycrystal_in_MRayl": 28.5, "Debye_temperature_from_the_elastic_constants_in_K": 366, "least_lattice_thermal_conductivity_at_300_K_by_Cahill's_model_in_W/(m_K)": 0.81, "lattice_thermal_conductivity_at_300_K_by_Slack's_formula_in_W/(m_K)": null}, "notes_on_the_results": {"notes": ["Sound, from the elastic constants by the DFT code's r²SCAN+D4: in a polycrystal 5.92 km/s lengthwise and 3.21 in shear, from a bulk modulus of 103 GPa, a shear modulus of 49.5 GPa and a density of 4.80 g/cm³. Its acoustic impedance is 28.5 MRayl.", "The three waves' speeds in km/s are 7.23, 2.36 and 2.36 along a. Over all directions they range from 2.36 to 7.23.", "Debye temperature: 366 K, from a mean speed of 3.39 km/s, which is over the single crystal's directions and weights the slowest waves most.", "Cahill's model gives 0.81 W/(m K) at 300 K for the conductivity that its lattice would have as a glass, which is roughly the least that it could have.", "In r²SCAN+D4 it is a metal, whose electrons carry and scatter heat, so Slack's estimate is left out.", "A scan of these strained cells with the program dftd4 found no sharp step in D4."]}, "run_times": {"this_calculation": ["r²SCAN+D4 relaxation in a fixed cell for the elastic constants, 2 runs (2 atoms, 21×21×21 k-mesh, 1 step): 6 to 9 s each on 16 vCPUs (AMD EPYC).", "r²SCAN+D4 relaxation in a fixed cell for the elastic constants (2 atoms, 21×21×21 k-mesh, 1 step): 3 s on 4 vCPUs (AMD EPYC).", "dftd4, D4 dispersion coefficients under strain (2 atoms): 1 s on 4 vCPUs (Intel Xeon).", "Together these used 4.3 vCPU-minutes."]}}